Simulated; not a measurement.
{"formula": "MgNiGa4O8", "space_group": "R3m", "property": "relaxed structure and formation energy", "method": {"name": "r²SCAN+U (U = 2.4 eV on Ni)", "program": "dft", "known_error": "On oxides and halides with a U in our tests, it missed measured formation enthalpies by 0.03 eV per atom and volumes by 1% on average. Its competing phases and elements may have used any of our builds. Put on one zero, their energies agreed within 0.13 meV per atom in nine of ten, but about one magnetic run in fifty ended in another state."}, "notes": ["A learned potential took the relaxation's first steps, and DFT finished it. No distortion of lower symmetry was looked for, except any that an order of spins or orbitals brings, so the crystal may be unstable against one.", "The hull is built from a list of measured and predicted phases of these elements, in the same method. Most of those were relaxed by a learned potential and then loosely by DFT, which in a few left the potential's cell as it was.", "The energies of the metals with a U, and of O₂, F₂ and Cl₂, each have a shift that is fitted to measured formation enthalpies.", "A label such as Ga1 counts that element's sites, in the structure's order.", "The formation energy is relative to hcp Mg, Ni's fitted energy, α-Ga and O₂'s fitted energy.", "Our list of phases has no other structure of this formula, so none was compared.", "Its gap is called direct or indirect in the zone of the magnetic cell, which is twice as large as the crystal's primitive cell and folds its bands.", "In our tests on oxides of divalent Mn or Ni, the gap in r²SCAN with a U was mostly too narrow, by up to 1.8 eV.", "r²SCAN+U can choose the wrong magnetic order, or give one to a crystal that really has none."], "structure": {"cell": {"a": 5.879, "c": 14.365}, "sites": [["Mg", "3a", 0, 0, 0], ["Ni", "3a", 0, 0, 0.3761], ["Ga", "3a", 0, 0, 0.7567], ["Ga", "9b", 0.1628, 0.8372, 0.2121], ["O", "3a", 0, 0, 0.136], ["O", "3a", 0, 0, 0.6229], ["O", "9b", 0.1585, 0.8415, 0.4672], ["O", "9b", 0.1788, 0.8212, 0.9533]], "relaxed_in": "r²SCAN+U (U = 2.4 eV on Ni)", "before_relaxation": {"source": "a calculated one from the Alexandria database", "space_group": "R3m", "cell": {"a": 5.958, "c": 14.536}, "sites": [["Mg", "3a", 0, 0, 0], ["Ni", "3a", 0, 0, 0.3763], ["Ga", "3a", 0, 0, 0.7574], ["Ga", "9b", 0.1624, 0.8376, 0.2126], ["O", "3a", 0, 0, 0.1361], ["O", "3a", 0, 0, 0.6232], ["O", "9b", 0.1581, 0.8419, 0.4671], ["O", "9b", 0.1789, 0.8211, 0.954]]}}, "values": {"formation_energy_eV_per_atom": -2.183, "energy_above_hull_meV_per_atom": 30, "band_gap_eV": 2.23, "gap_is_direct": true, "least_direct_gap_eV": 2.23, "density_g_per_cm3": 5.68, "volume_Å3_per_atom": 10.24, "magnetic_order": "antiferromagnetic", "kind_of_order_is_decided_in_this_method": true, "net_moment_μB_per_formula_unit": 0.0, "dimensions_of_bonding": 3, "is_polar": true, "nearest_neighbours_Å": {"Ga–O": 1.89, "Mg–O": 1.94, "Ni–O": 2.03}, "neighbours": {"Mg": "4 O (3 at 1.94 and 1 at 1.95 Å) [MgO₄ tetrahedron]", "Ni": "6 O (3 at 2.03 and 3 at 2.08 Å) [NiO₆ octahedron, angles 84 to 96°]", "Ga1": "4 O (3 at 1.89 and 1 at 1.92 Å) [GaO₄ tetrahedron]", "Ga2": "6 O at 1.94 to 2.06 Å [GaO₆ octahedron, angles 85 to 95°]", "O1": "1 Mg at 1.95 Å and 3 Ga at 1.99 Å", "O2": "4 Ga (1 at 1.92 and 3 at 2.06 Å)", "O3": "3 Ga (1 at 1.89 and 2 at 2.02 Å) and 1 Ni at 2.08 Å", "O4": "2 Ga at 1.94 Å, 1 Mg at 1.94 Å and 1 Ni at 2.03 Å"}, "shortest_distances_of_other_pairs_Å": {"Ga–Ga": 2.87, "Ni–Ga": 2.88, "Mg–Ga": 3.42, "Mg–Ni": 3.45}, "lowest_mixture_of_other_formulas": [{"formula": "MgGa2O4", "space_group": "P4_122", "share_of_atoms": 0.5, "formation_energy_eV_per_atom": -2.477, "structure_is_from": "OQMD"}, {"formula": "NiGa2O4", "space_group": "P4_122", "share_of_atoms": 0.5, "formation_energy_eV_per_atom": -1.951, "structure_is_from": "OQMD"}], "energy_above_that_mixture_meV_per_atom": 30}, "notes_on_the_results": {"notes": ["Through its 4 O, Mg shares corners with 3 Ni and 9 Ga. Through its 6 O, Ni shares edges with 6 Ga, and corners with 3 Mg and 3 Ga. Through its 4 O, Ga1 shares corners with 3 Ni and 9 Ga (Ga–O–Ga 122 to 123°). Through its 6 O, Ga2 shares edges with 2 Ni and 4 Ga, and corners with 3 Mg and 3 Ga (Ga–O–Ga 122 to 123°).", "Occupations of the d shells' natural orbitals, out of 1 for each spin, with U = 2.4 eV on Ni: Ni, majority 1.00 × 5 and minority 1.00 × 2, 0.99, 0.15 × 2."]}, "run_times": {"relaxation_and_ground_state": ["The learned potential PET-OMat, first guess at the structure, which DFT may not use (14 atoms): 9 s on 4 vCPUs (AMD EPYC).", "r²SCAN+U single point, 5 runs: from 7 s (14 atoms, 4×4×4 k-mesh, light settings) to 47 s (14 atoms, 7×7×7 k-mesh, spin-polarised) on 4 vCPUs (AMD EPYC), summing to 1.7 min.", "r²SCAN+U single point, 4 runs (spin-polarised): from 9 s (28 atoms, 32 k-points, light settings) to 27 s (28 atoms, 200 k-points) on 16 vCPUs (AMD EPYC), summing to 57 s.", "r²SCAN+U relaxation (14 atoms, 4×4×4 k-mesh, spin-polarised, 6 steps): 24 s on 4 vCPUs (AMD EPYC).", "r²SCAN+U single point with band energies, 2 runs (28 atoms, 200 k-points, spin-polarised): 34 s (bands at 19 k-points) and 51 s (bands at 39 k-points) on 16 vCPUs (AMD EPYC).", "Together these used 47 vCPU-minutes."]}}